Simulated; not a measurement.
{"formula": "ZnInGaO4", "crystal": "ordered InGaZnO4", "space_group": "R3m", "property": "how much a point defect lowers the lattice thermal conductivity", "of": {"defect": "Nb on In's site", "site": "3a (0, 0, 0.2153)", "charge": 2, "unpaired_electrons": 0, "guest's_distance_from_that_site_in_r²SCAN_Å": 0.14, "masses_amu": {"Nb": 92.9, "In": 114.8}, "1e20_per_cm3_as_percent_of_the_atoms": 0.12}, "series": ["Defects on In's site in ordered InGaZnO4, at a charge of +2, as scatterers of heat", "Nb on In's site in ordered InGaZnO4, at each charge, as a scatterer of heat", "Nb on In's site in different crystals, at a charge of +2, as a scatterer of heat"], "method": {"programs": "VASP 6.6.1 for the forces, phono3py 4.13 for three-phonon scattering and the Boltzmann equation, FourPhonon 1.3 for four-phonon scattering, and our own scripts for the sum over the three lowest branches, isotope scattering (by Tamura's formula), relaxations, force constants and T-matrix", "steps": ["The defect's spin and starting structure were taken from a separate search of ours in VASP, among several structures. By that search's energies in r²SCAN, set against HSE06's band edges, this is its stable charge for Fermi levels from 0 to 2.54 eV above the valence-band top, in a gap of 3.03 eV.", "It was relaxed in r²SCAN in supercells of 63 and 175 sites, and from r²SCAN's structure in HSE06 and in PBEsol in 63, each at that method's own lattice constants, in a uniform background charge. Its distances and stretching constants are given for the large supercell in r²SCAN, and for the small one in the other two.", "In each of those, force constants were calculated for the guest and its first neighbours, and for any far-moved or spin-bearing atoms and their neighbours, by moves of ±0.02 Å, with symmetry used for equivalent atoms. In r²SCAN's small supercell that was done for the nearest 14 atoms, out to about the second neighbours, and every method takes the outer ones' part from there. HSE06 and PBEsol take the change from the small supercell to the large one from r²SCAN. Further out, to about 9 Å, the change in the force constants comes from the defect's strain and the pure crystal's third-order constants.", "Each phonon's rate of scattering is the T-matrix's, which holds to all orders for one defect in an endless crystal (after Mingo and others, 2010). It's averaged over the defect's orientations, multiplied by the concentration, and added to the phonon's other rates. A rate that is given for a frequency is a weighted mean over the phonons within about 12% of it, each scaled to it as the fourth power (or within about 20% and as the square, for the pure crystal's). So near a sharp resonance it can be far from the rate at that very frequency. Mass and bonds interfere, so their separate parts don't add up to the whole. A resonance here is a frequency at which one scattering channel's phase shift rises through an odd multiple of π/2, where that channel scatters as strongly as it can. It may be sharp or very broad, and is counted only if the shift goes on by at least 0.1π before it falls back. The shifts are found with the crystal's spectrum smoothed over about 0.2% of its highest frequency, so a resonance that needs a sharper feature of that spectrum, such as a flat band's edge, isn't counted. In 200 tests on coarser grids of frequencies and wavevectors, 96% gave the same result within 3%. In the others the lowest resonance moved by up to 60%, or was found on only one grid.", "The pure crystal was relaxed in each method, at 0 K and with no thermal expansion. HSE06's was relaxed in r²SCAN with the hybrid's change in the forces and stress added, as found in a supercell of 63 atoms.", "Its harmonic force constants come from moving each atom by ±0.02 Å, in r²SCAN in a supercell of 224 atoms. HSE06's and PBEsol's are those, plus the method's own difference from r²SCAN in 63 atoms. Each supercell has one k-point, away from Γ, and a cutoff of 420 eV. The dipoles' long-range part has VASP's Born charges in PBEsol, and the electronic permittivity in r²SCAN from our DFT code. It's multiplied by 1.07 in HSE06 and 0.89 in PBEsol, as fitted to their distant force constants.", "Its third- and fourth-order constants were fitted to the forces in small, randomly shaken supercells, in r²SCAN and in PBEsol. HSE06 has no fit of its own. It takes r²SCAN's, with the third order multiplied by 0.97, the ratio of the two methods' cubic forces in one shaken supercell.", "The conductivity is the lattice's alone, with three-phonon, four-phonon and natural isotope scattering, and is a mean over directions unless one is named. Relaxation times were summed over a mesh of 4,761 wavevectors, except in the three lowest branches, which our own script summed over 6,000 distinct ones that crowd towards Γ. There the three- and four-phonon rates are interpolated, with the three-phonon ones near Γ calculated on meshes two and four times as fine. For longer waves than were calculated, both are taken to fall as the square of the frequency. What the full solution of the Boltzmann equation adds to the relaxation times' result was taken from a mesh of 729 wavevectors, and the tunnelling between branches was added."], "known_error": "This method missed our pass mark against measurements at 300 K. For 11 impurities that give few free carriers, r²SCAN's added thermal resistivity is typically off by a factor of 1.6, either way, where the mark was 1.5. The worst three are off by 2.5 to 3, and the conductivity itself typically by 22%. Of 21 pairs of their samples that differ clearly, 15 are in the right order. A twelfth impurity gave no result. No oxide is in that check. It's much worse for dopants that give free carriers. For five in Si, 3C-SiC and GaN, the measured added resistivity is typically four times r²SCAN's, and can be far more, probably because the carriers' own scattering is left out. So these values aren't those of a crystal with that many free carriers. The change in the force constants is cut off beyond the nearest atoms, in every method alike. Against r²SCAN's own forces for a frozen sound wave, on ten dopants, that put the bonds' part of the scattering off by about 10% in the middle of the acoustic band, and by a typical factor of 1.5 (2.7 at worst) at the lowest frequencies tested, either way. Against published calculations of 12 defects, r²SCAN's added resistivity is within 40% for nine. For three shallow dopants it's about two to four times smaller than theirs, which we haven't explained."}, "results": {"r²SCAN": {"mean_conductivity_at_300_K_without_free_carriers_W_per_m_K": {"pure": 24.6, "1e17 per cm³": 24.6, "1e18 per cm³": 24.6, "1e19 per cm³": 23.9, "1e20 per cm³": 20.4, "1e21 per cm³": 12.6}, "defects_per_cm3_that_lower_it_by": {"a tenth": 4.4e+19, "half": "over 1e21"}, "with_1e20_defects_per_cm3": {"fall_at_300_K_percent": 17, "added_thermal_resistivity_at_300_K_m_K_per_kW": 8.5, "conductivity_at_300_K_with_part_of_the_scattering_W_per_m_K": {"the change of mass alone": 24.4, "the change of the bonds alone": 20.2}, "other_conductivities_W_per_m_K": {"across c, at 300 K": {"pure": 27.8, "with_defects": 22.6}, "along c, at 300 K": {"pure": 18.2, "with_defects": 15.9}, "at 200 K": {"pure": 43.5, "with_defects": 32.9}, "at 400 K": {"pure": 17.2, "with_defects": 14.9}, "at 600 K": {"pure": 10.6, "with_defects": 9.64}, "with boundaries that limit free paths to 20 nm, at 300 K": {"pure": 5.76, "with_defects": 4.99}, "with boundaries that limit free paths to 100 nm, at 300 K": {"pure": 10.4, "with_defects": 8.35}, "with boundaries that limit free paths to 1000 nm, at 300 K": {"pure": 17.0, "with_defects": 13.3}}, "below_which_half_of_the_heat_is_carried_by_relaxation_times_at_300_K": {"frequency_THz": {"pure": 1.7}, "free_path_nm": {"pure": 180}}, "mean_scattering_rates_of_phonons_at_300_K_per_ns": {"0.5 THz": {"by_the_defects": 0.025, "by_their_mass_alone": 0.00058, "by_their_bonds_alone": 0.024, "in_the_pure_crystal": 1.8}, "1 THz": {"by_the_defects": 0.36, "by_their_mass_alone": 0.0092, "by_their_bonds_alone": 0.37, "in_the_pure_crystal": 8.0}, "1.5 THz": {"by_the_defects": 2.5, "by_their_mass_alone": 0.05, "by_their_bonds_alone": 2.9, "in_the_pure_crystal": 21}, "2 THz": {"by_the_defects": 53, "by_their_mass_alone": 0.14, "by_their_bonds_alone": 53, "in_the_pure_crystal": 37}, "4 THz": {"by_the_defects": 73, "by_their_mass_alone": 3.6, "by_their_bonds_alone": 73, "in_the_pure_crystal": 170}}}, "lowest_resonance": {"frequency_THz": 2.0}, "the_guest's_neighbours": [{"to": "3 O", "distance_Å": 1.96, "stretching_constant_eV_per_Å2": 9.1}, {"to": "3 O", "distance_Å": 2.08, "stretching_constant_eV_per_Å2": 2.5}], "In's_neighbours_in_the_pure_crystal": [{"to": "6 O", "distance_Å": 2.19, "stretching_constant_eV_per_Å2": 4.3}], "principal_stiffnesses_against_moving_that_atom_alone_eV_per_Å2": {"Nb": [15.1, 26.2, 26.2], "In in the pure crystal": [10.3, 19.5, 19.5]}}, "HSE06": {"mean_conductivity_at_300_K_without_free_carriers_W_per_m_K": {"pure": 25.5, "1e17 per cm³": 25.5, "1e18 per cm³": 25.4, "1e19 per cm³": 24.6, "1e20 per cm³": 20.5, "1e21 per cm³": 12.6}, "defects_per_cm3_that_lower_it_by": {"a tenth": 3.6e+19, "half": 9.5e+20}, "with_1e20_defects_per_cm3": {"fall_at_300_K_percent": 20, "added_thermal_resistivity_at_300_K_m_K_per_kW": 9.6, "conductivity_at_300_K_with_part_of_the_scattering_W_per_m_K": {"the change of mass alone": 25.3, "the change of the bonds alone": 20.4}, "other_conductivities_W_per_m_K": {"across c, at 300 K": {"pure": 28.7, "with_defects": 22.6}, "along c, at 300 K": {"pure": 19.1, "with_defects": 16.2}, "at 200 K": {"pure": 44.8, "with_defects": 32.6}, "at 400 K": {"pure": 17.8, "with_defects": 15.0}, "at 600 K": {"pure": 11.0, "with_defects": 9.82}, "with boundaries that limit free paths to 20 nm, at 300 K": {"pure": 5.88, "with_defects": 5.01}, "with boundaries that limit free paths to 100 nm, at 300 K": {"pure": 10.7, "with_defects": 8.32}, "with boundaries that limit free paths to 1000 nm, at 300 K": {"pure": 17.4, "with_defects": 13.1}}, "below_which_half_of_the_heat_is_carried_by_relaxation_times_at_300_K": {"frequency_THz": {"pure": 1.7}, "free_path_nm": {"pure": 180}}, "mean_scattering_rates_of_phonons_at_300_K_per_ns": {"0.5 THz": {"by_the_defects": 0.025, "by_their_mass_alone": 0.00055, "by_their_bonds_alone": 0.025, "in_the_pure_crystal": 1.7}, "1 THz": {"by_the_defects": 0.39, "by_their_mass_alone": 0.0087, "by_their_bonds_alone": 0.4, "in_the_pure_crystal": 8.2}, "1.5 THz": {"by_the_defects": 2.9, "by_their_mass_alone": 0.049, "by_their_bonds_alone": 3.3, "in_the_pure_crystal": 20}, "2 THz": {"by_the_defects": 65, "by_their_mass_alone": 0.14, "by_their_bonds_alone": 61, "in_the_pure_crystal": 35}, "4 THz": {"by_the_defects": 82, "by_their_mass_alone": 3.3, "by_their_bonds_alone": 82, "in_the_pure_crystal": 170}}}, "lowest_resonance": {"frequency_THz": 2.0}, "the_guest's_neighbours": [{"to": "1 O", "distance_Å": 1.96, "stretching_constant_eV_per_Å2": 8.2}, {"to": "2 O"}, {"to": "2 O", "distance_Å": 2.05, "stretching_constant_eV_per_Å2": 2.7}, {"to": "1 O"}], "In's_neighbours_in_the_pure_crystal": [{"to": "6 O", "distance_Å": 2.19, "stretching_constant_eV_per_Å2": 4.1}], "principal_stiffnesses_against_moving_that_atom_alone_eV_per_Å2": {"Nb": [15.5, 26.5, 26.5], "In in the pure crystal": [10.3, 19.5, 19.5]}}, "PBEsol": {"mean_conductivity_at_300_K_without_free_carriers_W_per_m_K": {"pure": 23.3, "1e17 per cm³": 23.3, "1e18 per cm³": 23.2, "1e19 per cm³": 22.6, "1e20 per cm³": 18.9, "1e21 per cm³": 11.5}, "defects_per_cm3_that_lower_it_by": {"a tenth": 3.9e+19, "half": 9.5e+20}, "with_1e20_defects_per_cm3": {"fall_at_300_K_percent": 19, "added_thermal_resistivity_at_300_K_m_K_per_kW": 9.9, "conductivity_at_300_K_with_part_of_the_scattering_W_per_m_K": {"the change of mass alone": 23.1, "the change of the bonds alone": 18.8}, "other_conductivities_W_per_m_K": {"across c, at 300 K": {"pure": 26.2, "with_defects": 20.9}, "along c, at 300 K": {"pure": 17.5, "with_defects": 15.0}, "at 200 K": {"pure": 41.0, "with_defects": 30.3}, "at 400 K": {"pure": 16.3, "with_defects": 13.9}, "at 600 K": {"pure": 10.2, "with_defects": 9.16}, "with boundaries that limit free paths to 20 nm, at 300 K": {"pure": 5.48, "with_defects": 4.68}, "with boundaries that limit free paths to 100 nm, at 300 K": {"pure": 9.81, "with_defects": 7.74}, "with boundaries that limit free paths to 1000 nm, at 300 K": {"pure": 16.0, "with_defects": 12.3}}, "below_which_half_of_the_heat_is_carried_by_relaxation_times_at_300_K": {"frequency_THz": {"pure": 1.6}, "free_path_nm": {"pure": 190}}, "mean_scattering_rates_of_phonons_at_300_K_per_ns": {"0.5 THz": {"by_the_defects": 0.032, "by_their_mass_alone": 0.00063, "by_their_bonds_alone": 0.032}, "1 THz": {"by_the_defects": 0.5, "by_their_mass_alone": 0.01, "by_their_bonds_alone": 0.51}, "1.5 THz": {"by_the_defects": 3.8, "by_their_mass_alone": 0.055, "by_their_bonds_alone": 4.4, "in_the_pure_crystal": 22}, "2 THz": {"by_the_defects": 60, "by_their_mass_alone": 0.16, "by_their_bonds_alone": 48, "in_the_pure_crystal": 40}, "4 THz": {"by_the_defects": 80, "by_their_mass_alone": 4.2, "by_their_bonds_alone": 80, "in_the_pure_crystal": 190}}}, "the_guest's_neighbours": [{"to": "3 O"}, {"to": "2 O", "stretching_constant_eV_per_Å2": 2.7}, {"to": "1 O"}], "In's_neighbours_in_the_pure_crystal": [{"to": "6 O", "distance_Å": 2.19, "stretching_constant_eV_per_Å2": 4.1}], "principal_stiffnesses_against_moving_that_atom_alone_eV_per_Å2": {"Nb": [14.5, 24.8, 24.9], "In in the pure crystal": [9.7, 18.4, 18.4]}}}, "structure": {"host": {"cell_in_Å": {"r²SCAN": {"a": 3.317, "c": 25.809}, "HSE06": {"a": 3.313, "c": 25.837}, "PBEsol": {"a": 3.317, "c": 25.791}}, "sites_in_r²SCAN": [["Zn", "3a", 0.0, 0.0, -0.0004], ["In", "3a", 0.0, 0.0, 0.2153], ["Ga", "3a", 0.0, 0.0, 0.4313], ["O", "3a", 0.0, 0.0, 0.0973], ["O", "3a", 0.0, 0.0, 0.3548], ["O", "3a", 0.0, 0.0, 0.507], ["O", "3a", 0.0, 0.0, 0.9232]], "starting_structure": "a calculated one from the Materials Project"}, "the_guest's_place_in_r²SCAN_as_fractions_of_the_cell": [0.0, 0.0, 0.22], "nearby_atoms_in_r²SCAN_in_Å_from_the_guest_with_x_along_a_and_y_in_the_plane_of_a_and_b": [["Nb", 0.0, 0.0, 0.0], ["O", -1.49, 0.86, 0.94], ["O", 0.0, -1.72, 0.94], ["O", 1.49, 0.86, 0.94], ["O", -1.5, -0.86, -1.16], ["O", 0.0, 1.73, -1.16], ["O", 1.5, -0.86, -1.16], ["O", 0.0, 0.0, -3.25], ["In", 1.68, -2.89, -0.17], ["In", 1.66, 2.9, -0.17], ["In", -1.66, 2.9, -0.17], ["In", 3.34, -0.01, -0.17], ["In", -3.34, -0.01, -0.17], ["In", -1.68, -2.89, -0.17], ["O", 0.0, 0.0, 3.5]]}, "notes": {"on all the methods": ["These values are for this defect alone, spread at random, with no clusters or precipitates. The higher concentrations may be far more than the crystal can dissolve.", "A charged defect comes with free carriers or with other defects that balance its charge, and their own scattering is left out, as is any heat that carriers conduct. For a shallow dopant, the free carriers can scatter more than the dopant does.", "The charge's pull on the ions is included only within the supercell. In 16 tests in r²SCAN, carrying it on to 11 Å by Coulomb's law typically raised the added resistivity by about 10% (from −4 to +21%), so it's probably a little low here, unless other charges screen that pull. The rates at the lowest frequencies typically rose by half, and at most nearly threefold, while some others fell. In 56 more tests it moved the lowest resonance by over 10% in about a tenth, and at most by a factor of two.", "In r²SCAN the defect has less symmetry in the small supercell than in the large one. So where HSE06 and PBEsol split neighbours or stiffnesses that are alike in r²SCAN, that's probably their small supercell's doing.", "Spin–orbit coupling is left out.", "In r²SCAN, the added resistivity at 1e20 per cm³ changes by 0.17% without the finest mesh of wavevectors, by relaxation times, and by 25% if the second neighbours' own force constants come from the strain alone. So the change in the bonds reaches far, and some of it probably lies beyond the atoms that were moved.", "The real material's atoms are disordered, which scatters phonons strongly. This ordered model conducts much better, so a defect lowers its conductivity by a larger share.", "The pure crystal's own force constants and scattering rates were calculated once beforehand, in 1,491 core-hours, which the runs below leave out.", "VASP prints its BRMIX warning once in a charged cell's first, rough run, since that starts from neutral atoms' density. That one is harmless."]}, "run_times": ["r²SCAN relaxation in VASP (63 atoms): 1,336 s on 16 vCPUs (AMD EPYC).", "r²SCAN force constants in VASP, 2 runs (63 atoms): 4,216 to 5,389 s each on 16 vCPUs (AMD EPYC, Intel Xeon).", "the change in the force constants, and the supercell's stability, 4 runs: 1 to 2 s each on 4 vCPUs (AMD EPYC, Intel Xeon).", "r²SCAN relaxation in VASP, 2 runs (175 atoms): 918 to 1,766 s each on 32 vCPUs (AMD EPYC).", "r²SCAN force constants in VASP, 3 runs (175 atoms): 2,279 to 5,160 s each on 32 vCPUs (AMD EPYC, Intel Xeon).", "the T-matrix, and the Boltzmann equation in phono3py, 3 runs: 161 to 280 s each on 16 vCPUs (AMD EPYC, Intel Xeon).", "the scattering's phase shifts, for any resonances, 3 runs: 83 to 111 s each on 16 vCPUs (AMD EPYC).", "HSE06 relaxation in VASP (63 atoms): 1,050 s on 16 vCPUs (AMD EPYC).", "HSE06 force constants in VASP, 5 runs (63 atoms): 1,714 to 2,247 s each on 16 vCPUs (AMD EPYC).", "PBEsol relaxation in VASP (63 atoms): 291 s on 16 vCPUs (AMD EPYC).", "PBEsol force constants in VASP (63 atoms): 2,290 s on 16 vCPUs (AMD EPYC)."]}